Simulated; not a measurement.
{"formula": "BaSrSn2", "space_group": "Pmc2_1", "property": "relaxed structure and formation energy", "method": {"name": "r²SCAN", "program": "dft", "known_error": "On alloys and other crystals with few anions or none in our tests, it missed measured formation enthalpies by 0.05 eV per atom and volumes by 1.5% on average. Its competing phases and elements may have used any of our builds. Put on one zero, their energies agreed within 0.13 meV per atom in nine of ten, but about one magnetic run in fifty ended in another state."}, "notes": ["A learned potential took the relaxation's first steps, and DFT finished it. No distortion of lower symmetry was looked for, except any that an order of spins or orbitals brings, so the crystal may be unstable against one.", "The values with spin–orbit coupling rest on a further run, with no atom moved. All the others leave it out.", "The hull is built from a list of measured and predicted phases of these elements, in the same method. Most of those were relaxed by a learned potential and then loosely by DFT, which in a few left the potential's cell as it was.", "The states at the Fermi level are averaged over about 0.1 eV.", "A label such as Sn1 counts that element's sites, in the structure's order.", "The formation energy is relative to bcc Ba, fcc Sr (ferromagnetic in r²SCAN, unlike the real metal; the moments lower that metal by about 8 meV per Sr atom) and grey Sn.", "r²SCAN puts grey tin, the reference for Sn, about 0.1 eV per atom too far below white tin, the metal (against the real difference in Mehl et al., arXiv:2010.07168). So a metal's formation energy can be about 0.1 eV too high for each Sn atom, as our fit to measured intermetallics also finds, with a wide scatter. That changes its energy above the hull only where elemental Sn is a competing phase."], "structure": {"cell": {"a": 4.609, "b": 6.662, "c": 9.719}, "sites": [["Ba", "2a", 0, 0.1331, 0], ["Sr", "2b", 0.5, 0.3665, 0.3686], ["Sn", "2a", 0, 0.3854, 0.6474], ["Sn", "2b", 0.5, 0.1288, 0.7185]], "relaxed_in": "r²SCAN", "before_relaxation": {"source": "a calculated one from the Alexandria database", "space_group": "Pmc2_1", "cell": {"a": 4.631, "b": 6.684, "c": 9.721}, "sites": [["Ba", "2a", 0, 0.1338, 0], ["Sr", "2b", 0.5, 0.3657, 0.3692], ["Sn", "2a", 0, 0.3873, 0.6485], ["Sn", "2b", 0.5, 0.1261, 0.7179]]}}, "values": {"formation_energy_eV_per_atom": -0.793, "energy_above_hull_meV_per_atom": 27, "cohesive_energy_eV_per_atom": 3.38, "band_gap_eV": 0.0, "states_at_fermi_level_per_eV_per_atom": 0.34, "unenhanced_sommerfeld_coefficient_mJ_per_K2_per_mol_of_atoms": 0.81, "density_g_per_cm3": 5.15, "volume_Å3_per_atom": 37.31, "magnetic_order": "none", "formation_energy_with_spin_orbit_eV_per_atom": -0.795, "band_gap_with_spin_orbit_eV": 0.0, "states_at_fermi_level_with_spin_orbit_per_eV_per_atom": 0.34, "dimensions_of_bonding": 3, "is_polar": true, "nearest_neighbours_Å": {"Sn–Sn": 2.95, "Ba–Sn": 3.51, "Sr–Sn": 3.56}, "neighbours": {"Ba": "7 Sn at 3.51 to 3.82 Å and 4 Sr (2 at 4.24 and 2 at 4.25 Å)", "Sr": "7 Sn at 3.56 to 3.75 Å and 4 Ba (2 at 4.24 and 2 at 4.25 Å)", "Sn1": "2 Sn at 2.95 Å (103° apart), 3 Ba (1 at 3.51, 1 at 3.74 and 1 at 3.82 Å) and 4 Sr at 3.56 Å", "Sn2": "2 Sn at 2.95 Å (103° apart), 4 Ba (2 at 3.58 and 2 at 3.59 Å) and 3 Sr (1 at 3.61, 1 at 3.67 and 1 at 3.75 Å)"}, "lowest_mixture_of_other_formulas": [{"formula": "BaSn", "space_group": "Cmcm", "share_of_atoms": 0.5, "formation_energy_eV_per_atom": -0.846, "structure_is_from": "the Materials Project"}, {"formula": "SrSn", "space_group": "Cmcm", "share_of_atoms": 0.5, "formation_energy_eV_per_atom": -0.795, "structure_is_from": "the Materials Project"}], "energy_above_that_mixture_meV_per_atom": 27}, "notes_on_the_results": {"notes": ["Another structure of this formula, one from OQMD in space group Amm2, lies 18 meV per atom below the crystal. That structure has a formation energy of −0.811 eV per atom and 37.6 Å³ per atom, and is listed with 4 atoms in its primitive cell. On its own mesh of k-points, that structure's gap is zero in r²SCAN.", "No moments survive from a start with parallel spins."]}, "run_times": {"relaxation_and_ground_state": ["The learned potential PET-MAD, first guess at the structure, which DFT may not use (8 atoms): 15 s on 4 vCPUs (AMD EPYC).", "r²SCAN single point, 3 runs (8 atoms): from 22 s (108 k-points, light settings) to 37 s (108 k-points, spin-polarised, light settings) on 4 vCPUs (Intel Xeon), summing to 84 s.", "r²SCAN relaxation, 2 runs (8 atoms): 27 s (120 k-points, 7 steps) and 33 s (320 k-points, 5 steps) on 16 vCPUs (Intel Xeon).", "r²SCAN single point with band energies (8 atoms, 144 k-points, bands at 162 k-points): 19 s on 16 vCPUs (Intel Xeon).", "r²SCAN single point with density of states (8 atoms, 105 k-points, 840-point k-mesh for the density of states): 14 s on 16 vCPUs (Intel Xeon).", "r²SCAN+SOC single point with density of states (8 atoms, 105 k-points, 840-point k-mesh for the density of states): 65 s on 16 vCPUs (Intel Xeon).", "Together these used 49 vCPU-minutes."]}}